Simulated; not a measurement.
{"formula": "LuFe2O4", "space_group": "P2/c", "property": "sound speeds, the Debye temperature, and rough estimates of the thermal conductivity", "method": {"name": "Christoffel's equation for sound, starting from the crystal as relaxed in MS2", "program": "VASP 6.6.1", "in_general": "The elastic constants, from strained cells in the ground state's own method, give the speeds and the Debye temperature. Cahill's model gives the conductivity of a glass, and Slack's formula a rough one for the crystal, with no scattering calculated and the anharmonicity guessed from Poisson's ratio. In our test on 51 measured crystals, with r²SCAN's elastic constants, Slack's was typically off by a factor of 2.6, either way. The ground state's own program gives the stresses. Our own scripts fit the elastic constants to them, and apply the published formulas."}, "structure": {"cell": {"a": 8.544, "b": 3.449, "c": 5.858, "beta": 103.44}, "sites": [["Lu", "2e", 0, 0.2494, 0.25], ["Fe", "4g", 0.3623, 0.2528, 0.0498], ["O", "4g", 0.1255, 0.2507, 0.9575], ["O", "4g", 0.3819, 0.2433, 0.3945]], "relaxed_in": "MS2", "starting_structure": "a calculated one from the Materials Project"}, "values": {"longitudinal_sound_speed_of_a_polycrystal_in_km/s": null, "shear_sound_speed_of_a_polycrystal_in_km/s": null, "Debye_mean_of_the_sound_speeds_in_km/s": null, "highest_sound_speed_in_any_direction_in_km/s": null, "lowest_sound_speed_in_any_direction_in_km/s": null, "acoustic_impedance_of_a_polycrystal_in_MRayl": null, "Debye_temperature_from_the_elastic_constants_in_K": null, "least_lattice_thermal_conductivity_at_300_K_by_Cahill's_model_in_W/(m_K)": null, "lattice_thermal_conductivity_at_300_K_by_Slack's_formula_in_W/(m_K)": null}, "notes_on_the_results": {"notes": ["Sound, from the elastic constants by VASP's MS2: not settled, since a strained cell's calculation failed."]}, "run_times": {"this_calculation": ["The learned potential PET-OMat, finite-difference Hessian to precondition DFT's relaxation, 2 runs (28 atoms): 12 to 18 s each on 4 vCPUs.", "VASP, MS2 relaxation in a fixed cell for the elastic constants (28 atoms, 160 k-points, spin-polarised, 5 steps): 4.3 h on 32 vCPUs (AMD EPYC).", "VASP, MS2 relaxation in a fixed cell for the elastic constants, unfinished (28 atoms, 160 k-points, spin-polarised): 5.0 h on 32 vCPUs (Intel Xeon).", "Together these used 299 vCPU-hours."]}}